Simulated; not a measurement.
{"formula": "Hf5Al", "space_group": "Cmmm", "property": "Bader charges", "method": {"name": "r²SCAN, with Bader's analysis of the density", "program": "our DFT code", "known_error": "In our tests on over 100 crystals, our DFT code's and VASP's mean charges of an element differed by 0.01 e in the median, and by about 0.3 e at most, in perchlorates, where our DFT code's match a calculation with all the electrons."}, "notes": ["Sites are numbered by element in the order of the structure's list, and are given only where an element's atoms differ by 0.05 e or more.", "A Bader charge is not an oxidation state: in a salt it's usually smaller, and in an alloy it also counts how the atoms share the space.", "Our own script averages the atoms' charges, and gives any maximum of the density on a bond between two like atoms of a non-metal or metalloid to those atoms.", "Electrons between the atoms, as in an electride, count as an atom's unless the density has a maximum there.", "The values leave out spin–orbit coupling."], "values": {"mean_charges_e": {"Hf": 0.2, "Al": -0.99}, "charges_of_unlike_sites_e": {"Hf1": 0.07, "Hf2": 0.29, "Hf3": 0.17}, "mean_basin_volumes_Å3": {"Hf": 20.8, "Al": 22.2}}, "structure": {"cell": {"a": 4.38, "b": 13.224, "c": 4.352}, "sites": [["Hf", "2a", 0, 0, 0], ["Hf", "4i", 0, 0.3363, 0], ["Hf", "4j", 0, 0.1642, 0.5], ["Al", "2c", 0.5, 0, 0.5]], "relaxed_in": "r²SCAN", "starting_structure": "a calculated one from the Alexandria database"}, "ground_state": {"method": "r²SCAN", "program": "our DFT code", "energy_above_hull_meV_per_atom": 43, "magnetic_order": "none"}, "run_times": {"this_property": ["Our DFT code, r²SCAN single point with Bader charges (6 atoms, 672 k-points): 45 s on 4 vCPUs (AMD EPYC)."]}}